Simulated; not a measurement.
{"series": "A metal's adatom takes a ligand from the terrace and desorbs (the metal and its face: Ta on Ta(110); the element that it takes: Cl; the atoms of that element that it already has: 1; its other ligands, which are O atoms: 1)", "what_changes": "the atoms of that element on the cell's terrace", "about": "These values are gathered from the members' own records, and the series may have further members that aren't given here. A pair of members is compared in the methods that have both. The methods disagree on it if two put it in opposite orders, each by more than any stated margin, and it's otherwise too close to tell if one is within that margin. Signs are counted likewise. A percentage is null where the mean size is within the margin. Agreement between methods doesn't show that they're right.", "quantities": [{"quantity": "the barrier to the ligand's uptake, from the lowest earlier minimum, in eV"}, {"quantity": "the reaction energy of the ligand's uptake, to the lowest adsorbed product found, in eV", "methods_and_checks": ["Plane-wave PAW DFT on slabs in the DFT code, with no zero-point terms. A learned potential proposed the structures, r²SCAN+rVV10 converged them, and any other method is a single point on those. This sort of step hasn't been checked against measurements. In a related check of 14 measured bonds of H, O, Cl and I atoms to metals, r²SCAN+rVV10 overbound by a mean 12% (28% in the four with a halogen), where RPBE erred by 5%. RPBE has no dispersion term, so can put a state that dispersion binds, as it does a large adsorbed molecule, far too high. The methods' agreement is therefore also counted without it."], "agreement": {"margin": 0.03, "all methods but RPBE": {"on_each_pair's_order": {"agree": 3, "disagree": 0}}, "all methods": {"on_each_pair's_order": {"agree": 1, "disagree": 2}}, "rev-vdW-DF2 against r²SCAN+rVV10": {"on_each_pair's_order": {"agree": 3, "disagree": 0}, "mean_difference": -0.04, "mean_absolute_difference_as_percent_of_the_mean_size": 10.6}, "RPBE against r²SCAN+rVV10": {"on_each_pair's_order": {"agree": 1, "disagree": 2}, "mean_difference": -0.0367, "mean_absolute_difference_as_percent_of_the_mean_size": 46.9}}}, {"quantity": "the desorption energy of the lowest adsorbed product found, in eV", "methods_and_checks": ["Plane-wave PAW DFT on slabs in the DFT code, with no zero-point terms. A learned potential proposed the structures, r²SCAN+rVV10 converged them, and any other method is a single point on those. This sort of step hasn't been checked against measurements. In a related check of 14 measured bonds of H, O, Cl and I atoms to metals, r²SCAN+rVV10 overbound by a mean 12% (28% in the four with a halogen), where RPBE erred by 5%. RPBE has no dispersion term, so can put a state that dispersion binds, as it does a large adsorbed molecule, far too high. The methods' agreement is therefore also counted without it."], "agreement": {"margin": 0.03, "all methods but RPBE": {"on_each_pair's_order": {"agree": 2, "disagree": 0, "too_close_to_tell": 1}}, "all methods": {"on_each_pair's_order": {"agree": 2, "disagree": 0, "too_close_to_tell": 1}}, "rev-vdW-DF2 against r²SCAN+rVV10": {"on_each_pair's_order": {"agree": 2, "disagree": 0, "too_close_to_tell": 1}, "mean_difference": -0.543, "mean_absolute_difference_as_percent_of_the_mean_size": 10.3}, "RPBE against r²SCAN+rVV10": {"on_each_pair's_order": {"agree": 3, "disagree": 0}, "mean_difference": -2.09, "mean_absolute_difference_as_percent_of_the_mean_size": 39.6}}}, {"quantity": "the reaction energy, to the product in the gas, in eV", "methods_and_checks": ["Plane-wave PAW DFT on slabs in the DFT code, with no zero-point terms. A learned potential proposed the structures, r²SCAN+rVV10 converged them, and any other method is a single point on those. This sort of step hasn't been checked against measurements. In a related check of 14 measured bonds of H, O, Cl and I atoms to metals, r²SCAN+rVV10 overbound by a mean 12% (28% in the four with a halogen), where RPBE erred by 5%. RPBE has no dispersion term, so can put a state that dispersion binds, as it does a large adsorbed molecule, far too high. The methods' agreement is therefore also counted without it."], "agreement": {"margin": 0.03, "all methods but RPBE": {"on_each_pair's_order": {"agree": 3, "disagree": 0}}, "all methods": {"on_each_pair's_order": {"agree": 2, "disagree": 1}}, "rev-vdW-DF2 against r²SCAN+rVV10": {"on_each_pair's_order": {"agree": 3, "disagree": 0}, "mean_difference": -0.583, "mean_absolute_difference_as_percent_of_the_mean_size": 10.3}, "RPBE against r²SCAN+rVV10": {"on_each_pair's_order": {"agree": 2, "disagree": 1}, "mean_difference": -2.13, "mean_absolute_difference_as_percent_of_the_mean_size": 37.6}}}]}